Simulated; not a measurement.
{"formula": "Ta4VS8", "space_group": "P6_3/mmc", "property": "electric field gradients and quadrupole couplings", "method": {"name": "r²SCAN", "program": "dft", "known_error": "In our tests on 74 crystals, none a known magnet or with a U, 83 quadrupole couplings lay typically 10% from the measured ones, but small ones can be far off, and in four salts with nearly degenerate d orbitals Fe's Mössbauer splittings were mostly 1.6 to 3 times too large."}, "notes": ["The gradients are for atoms at rest. Vzz is the tensor's principal value of largest size. A coupling is the size of eQVzz/h, for the isotope's tabulated quadrupole moment Q (Stone, IAEA, INDC(NDS)-0833, 2021). A site's number counts its element's sites in the structure's order.", "Spin–orbit coupling is left out, which can move the gradients at and beside Ta. In our tests it moved some heavy elements' by next to nothing, and Bi's in Bi₂Se₃ by over half.", "The remaining notes are on the crystal's structure and ground state.", "Without a U, r²SCAN can turn an insulating sulfide or selenide with moments into a metal, as r²SCAN did GaV₄S₈ in our tests, though most such metals had no gap in HSE06 either.", "r²SCAN can give a metal moments that are too large, or that the real one lacks, and can choose the wrong order."], "caution": "The crystal's structure or ground state is in some doubt; see the notes after the results.", "structure": {"cell": {"a": 6.645, "c": 12.285}, "sites": [["Ta", "2b", 0, 0, 0.25], ["Ta", "6h", 0.4951, 0.9902, 0.25], ["V", "2a", 0, 0, 0], ["S", "4f", "1/3", "2/3", 0.1209], ["S", "12k", 0.1668, 0.3336, 0.6231]], "relaxed_in": "r²SCAN", "starting_structure": "a guess, made by putting other elements into another crystal's structure, and relaxing or resizing it with learned potentials"}, "values": {"sites": {"Ta1": {"Vzz_1e21_V_per_m2": -10.8, "asymmetry": 0.0, "isotope": "181Ta", "quadrupole_coupling_size_MHz": 827, "highest_NQR_line_MHz": 177}, "Ta2": {"Vzz_1e21_V_per_m2": -10.0, "asymmetry": 0.28, "isotope": "181Ta", "quadrupole_coupling_size_MHz": 766, "highest_NQR_line_MHz": 163}, "V": {"Vzz_1e21_V_per_m2": 2.04, "asymmetry": 0.0, "Vzz_axis": "along c", "isotope": "51V", "quadrupole_coupling_size_MHz": 2.57, "highest_NQR_line_MHz": 0.551}, "S1": {"Vzz_1e21_V_per_m2": -3.02, "asymmetry": 0.0, "isotope": "33S", "quadrupole_coupling_size_MHz": 5.06, "highest_NQR_line_MHz": 2.53}, "S2": {"Vzz_1e21_V_per_m2": 1.96, "asymmetry": 0.26, "isotope": "33S", "quadrupole_coupling_size_MHz": 3.29, "highest_NQR_line_MHz": 1.66}}}, "ground_state": {"method": "r²SCAN", "program": "dft", "energy_above_hull_meV_per_atom": 0, "magnetic_order": "antiferromagnetic", "kind_of_order_is_decided_in_this_method": false}, "notes_on_the_results": {"notes": ["By Löwdin's projections, V's d orbitals hold 3.75 electrons, and dxy + dx²−y² − (dxz + dyz)/2 − dz² is +0.18, with z along the axis of Vzz. These counts move charge from anions to cations, so they compare only between sites with like neighbours, and to about 0.03 electron. A positive imbalance makes Vzz more positive, but uneven p orbitals, which aren't counted, often outweigh it.", "At Ta1, Ta2, S1 and S2, a coarser mesh of k-points may change the gradient by up to a quarter, or by 0.04 × 10²¹ V/m² where it is small.", "The gradients are those of the magnetic state, whose order, uneven filling of the orbitals or slight distortion can give a site a gradient or an asymmetry that the structure's symmetry forbids. Where it makes a site's atoms differ, the largest is given. Vzz runs from −10.8 to −10.1 at Ta1 and from +1.86 to +1.96 at S2. An NQR line leaves out the hyperfine field of that order, which would split it.", "The remaining notes are on the crystal's structure and ground state.", "The magnetic order is undecided, since the lowest states are too close to rank with confidence."]}, "run_times": {"this_property": ["r²SCAN single point with electric field gradients, 2 runs (52 atoms, spin-polarised): 89 s (98 k-points) and 2.0 min (192 k-points) on 16 vCPUs (AMD EPYC).", "r²SCAN single point (52 atoms, 128 k-points, spin-polarised): 3.5 min on 16 vCPUs (AMD EPYC).", "Together these used 1.9 vCPU-hours."]}}